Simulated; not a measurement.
{"reaction": "AuMe3(py) → AuMe3 + pyridine", "what": "Loss of py from trimethyl(pyridine)gold as a neutral molecule, in the gas", "ligands": {"Me": "methyl", "py": "pyridine"}, "about": "Each species is calculated as one uncharged molecule in vacuum, in its lowest form found, whatever its form in a real solid, liquid or vapour. Molecules are chosen to fill series, and some have never been made.", "series": ["Loss of py from MMe3(py) as a neutral molecule, in the gas", "Loss of L from AuMe3L as a neutral molecule, in the gas"], "method": {"program": "Our DFT code, in Gaussian basis sets, with all electrons and scalar relativity (X2C).", "structures": "Shapes, conformers and spins were searched with the learned potential OrbMol-v2. The lowest few of each spin were then relaxed in PBE0-D3(BJ), which also gave the harmonic vibrations. That used x2c-TZVPPall on C and H, and the energies' basis on other atoms.", "energies": "Single points on those structures, each with a search for lower electronic states, in x2c-TZVPPall (quadruple zeta from K on) with added diffuse functions, and with no counterpoise correction. Open shells are unrestricted, and so is a singlet where that lowers it. Each species has the spin that is lowest in ωB97M-V, which is the main method. ωB97M(2) is a double hybrid. Its second-order term can fail badly for a partly filled d shell, above all in the first row.", "CCSD(T)": "On restricted Hartree–Fock orbitals, in x2c-TZVPPall, plus MP2's change on going to x2c-QZVPPall with added diffuse functions. Hf to Hg instead have cc-pwCVTZ-PP and cc-pwCVQZ-PP, with core potentials. The valence is correlated, with any shells just under it, and the rest is frozen. It isn't extrapolated to a complete basis.", "ωB97M-V in PySCF": "A repeat in a second code, PySCF, on the same structures, in def2-TZVPPD, which has core potentials beyond Kr and otherwise no relativity.", "thermal_terms": "An ideal gas at 1 bar, of rigid rotors with PBE0-D3(BJ)'s unscaled harmonic vibrations. The entropy of modes under about 100 cm⁻¹ is damped by Grimme's formula. Only one conformer counts, so entropies and free energies of floppy molecules are rough. All the methods share these terms, and the spin–orbit shift.", "charges_and_bond_orders": "Intrinsic charges and spin populations come from our DFT code's own form of intrinsic atomic orbitals, and bond orders are Wiberg–Mayer indices in similar orbitals.", "spin_orbit_coupling": "Its shift is that of self-consistent two-component PBE0, in a triple-zeta basis with spin–orbit core potentials on heavy atoms. A light degenerate radical has its first-order lowering instead, and a free F, Cl or Br atom has its hydride's shift plus that lowering (an atom's from our DFT code's built-in PBE atom)."}, "check_against_measurements": "On 25 measured binding enthalpies of neutral ligands (mostly CO on transition metals, and amines and ethers on group 13), ωB97M-V is off by a mean of 13 kJ/mol (12%), and misses the marks that were set beforehand. Its changes between like molecules are 52% off, and 23 of the 27 clear ones have the right sign. The other methods' mean errors are PBE0-D3(BJ) 14% (a miss), r²SCAN-D4 17% (a miss), ωB97M(2) 27% (a miss), CCSD(T) 9.9% on 18. CCSD(T)'s leaves out 2 cases with a free Cu atom or opposed spins, withheld by a rule made after this check showed that such values can be far off.", "check_of_the_search": "Of 139 random reactions that were searched again, with 2.5 times the effort and other random starts, 0 of 263 species and 2 of 32 saddles came out over 4 kJ/mol lower. The largest fall in a barrier was 41 kJ/mol (13%). The reaction enthalpies moved by a mean of 0.1 kJ/mol (0.04%). That leaves out 1 whose repeat hadn't ended.", "products_less_reactants": {"enthalpy_at_298_K_kJ_per_mol": {"ωB97M-V": 123.4, "PBE0-D3(BJ)": 121.7, "r²SCAN-D4": 124.5, "ωB97M(2)": 133.1, "CCSD(T)": 125.8, "ωB97M-V in PySCF": 120.3}, "agreement": "The 6 values agree on its sign. They span 13 kJ/mol, or 10% of ωB97M-V's.", "its_parts_kJ_per_mol": {"ωB97M-V electronic energy": 133.5, "spin–orbit shift": -1.1, "PBE0-D3(BJ) zero-point energy": -10.3, "heating to 298 K": 1.3}, "PBE0-D3(BJ)_entropy_at_298_K_J_per_mol_K": 183, "ωB97M-V_Gibbs_energy_at_1_bar_kJ_per_mol": {"298 K": 69, "500 K": 31, "700 K": -6}, "D3(BJ)_dispersion's_part_of_PBE0's_value_kJ_per_mol": 18.1}, "the_broken_bond_in_PBE0-D3(BJ)": {"ligand": "py", "distances_Å": {"Au–N": 2.153}, "bond_order": 0.24, "relaxed_force_constant_N_per_m": 129, "ligand's_intrinsic_charge_e": 0.17, "ligand's_Bader_charge_e": 0.18, "electronic_energy_to_part_the_unrelaxed_fragments_kJ_per_mol": 141, "their_relaxation_afterwards_kJ_per_mol": {"the rest": -7, "the ligand": -1}}, "ceilings_on_the_rate": {"method": "A rough ceiling, as no path was searched: the equilibrium constant, times the rate at which the two products would rejoin if every collision of hard spheres 5 Å across did so, and at most kT/h. A barrier to rejoining, a change of spin or the need to line up makes the real rate lower, perhaps by powers of ten. It's the forward rate alone, in the high-pressure limit, so a small molecule at a reactor's pressure can be far slower, and a surface far faster. The rates aren't checked against measurements, and an error of 10 kJ/mol changes one 8-fold at 300 °C. The methods share their entropies, whose error can be tenfold too, and isn't in the spread.", "200 °C": {"log10_of_the_rate_per_s": {"ωB97M-V": 5.7, "PBE0-D3(BJ)": 5.9, "r²SCAN-D4": 5.6, "ωB97M(2)": 4.6, "CCSD(T)": 5.4}, "spread_across_methods_in_powers_of_ten": 1.3, "in_ωB97M-V": {"set_by": "the products' parting", "ΔH_kJ_per_mol": 121, "log10_of_the_prefactor_of_exp(−ΔH/RT)_per_s": 19.1}}, "300 °C": {"log10_of_the_rate_per_s": {"ωB97M-V": 8.0, "PBE0-D3(BJ)": 8.2, "r²SCAN-D4": 7.9, "ωB97M(2)": 7.2, "CCSD(T)": 7.8}, "spread_across_methods_in_powers_of_ten": 1.0, "in_ωB97M-V": {"set_by": "the products' parting", "ΔH_kJ_per_mol": 120, "log10_of_the_prefactor_of_exp(−ΔH/RT)_per_s": 19.0}}, "400 °C": {"log10_of_the_rate_per_s": {"ωB97M-V": 9.7, "PBE0-D3(BJ)": 9.8, "r²SCAN-D4": 9.6, "ωB97M(2)": 8.9, "CCSD(T)": 9.5}, "spread_across_methods_in_powers_of_ten": 0.9, "in_ωB97M-V": {"set_by": "the products' parting", "ΔH_kJ_per_mol": 119, "log10_of_the_prefactor_of_exp(−ΔH/RT)_per_s": 18.9}}}, "species": [{"species": "AuMe3(py)", "name": "trimethyl(pyridine)gold", "formula": "C8H14AuN", "spin": "singlet", "spins_tried": ["singlet", "triplet"], "starts_relaxed": {"by the learned potential": 46, "by DFT, until clearly higher": 3}, "in_PBE0-D3(BJ)": {"bonds_to_the_centre": [{"ligand": "Me", "count": 2, "distances_Å": {"Au–C": 2.102}, "bond_order": 0.49, "relaxed_force_constant_N_per_m": 211, "ligand's_intrinsic_charge_e": -0.46}, {"ligand": "Me", "count": 1, "distances_Å": {"Au–C": 2.022}, "bond_order": 0.72, "relaxed_force_constant_N_per_m": 276, "ligand's_intrinsic_charge_e": -0.23}, {"ligand": "py", "count": 1, "distances_Å": {"Au–N": 2.153}, "bond_order": 0.24, "relaxed_force_constant_N_per_m": 129, "ligand's_intrinsic_charge_e": 0.17}], "angles_degrees": {"C–Au–C": [88, 90, 178], "C–Au–N": [91, 179]}, "centre's_charge_e": {"intrinsic": 0.98, "Bader": 0.51}, "dipole_moment_D": 6.01, "highest_filled_level_eV": -5.96, "orbital_gap_eV": 4.12, "zero_point_energy_kJ_per_mol": 526.8, "entropy_at_298_K_J_per_mol_K": 472, "strongest_harmonic_infrared_bands_[cm⁻¹,km/mol]": [[507, 60], [717, 48], [3013, 105], [3089, 70], [3122, 79]], "atoms_Å": "Au 0.000 0.000 0.000; C 0.169 -1.213 -1.708; H -0.514 -2.066 -1.657; H 1.191 -1.600 -1.793; H -0.045 -0.664 -2.626; C -0.145 1.260 1.672; H -1.151 1.689 1.737; H 0.558 2.093 1.607; H 0.060 0.723 2.603; C 0.348 1.603 -1.183; H 0.398 2.522 -0.603; H -0.460 1.671 -1.913; H 1.286 1.448 -1.716; C 0.258 -2.873 1.012; C 0.028 -4.004 1.772; C -0.926 -3.954 2.774; C -1.610 -2.768 2.983; C -1.310 -1.676 2.191; N -0.395 -1.729 1.221; H 0.976 -2.868 0.204; H 0.589 -4.907 1.571; H -1.134 -4.825 3.383; H -2.365 -2.679 3.752; H -1.800 -0.722 2.328"}}, {"species": "AuMe3", "name": "trimethylgold", "formula": "C3H9Au", "spin": "singlet", "spins_tried": ["singlet", "triplet"], "starts_relaxed": {"by the learned potential": 22, "by DFT, until clearly higher": 2}, "in_PBE0-D3(BJ)": {"bonds_to_the_centre": [{"ligand": "Me", "count": 2, "distances_Å": {"Au–C": 2.084}, "bond_order": 0.49, "relaxed_force_constant_N_per_m": 219, "ligand's_intrinsic_charge_e": -0.46}, {"ligand": "Me", "count": 1, "distances_Å": {"Au–C": 2.013}, "bond_order": 0.89, "relaxed_force_constant_N_per_m": 255, "ligand's_intrinsic_charge_e": 0.02}], "angles_degrees": {"C–Au–C": [90, 94, 176]}, "centre's_charge_e": {"intrinsic": 0.9, "Bader": 0.42}, "dipole_moment_D": 0.74, "highest_filled_level_eV": -6.49, "orbital_gap_eV": 3.96, "zero_point_energy_kJ_per_mol": 282.2, "entropy_at_298_K_J_per_mol_K": 374, "strongest_harmonic_infrared_bands_[cm⁻¹,km/mol]": [[505, 136], [3008, 46], [3087, 36], [3092, 36], [3118, 40]], "atoms_Å": "Au 0.000 0.000 0.000; C -0.907 1.196 1.446; H -0.396 1.160 2.411; H -0.978 2.241 1.136; H -1.928 0.822 1.597; C 1.737 0.982 0.265; H 1.510 2.037 0.142; H 2.047 0.755 1.282; H 2.440 0.614 -0.476; C 0.785 -1.257 -1.460; H 1.640 -1.835 -1.098; H 1.098 -0.709 -2.353; H 0.007 -1.970 -1.762"}}, {"species": "pyridine", "name": "pyridine", "formula": "C5H5N", "smiles": "c1ccncc1", "spin": "singlet"}], "run_times": ["search over shapes, conformers and spins, with the learned potential OrbMol-v2, 3 runs (11 to 24 atoms): 12 to 262 s each on 4 vCPUs (AMD EPYC).", "PBE0-D3(BJ) relaxations and vibrations, in our DFT code (24 atoms): 344 s on 16 vCPUs (AMD EPYC).", "single points in four functionals, with PBE0's charges and bond orders, in our DFT code (24 atoms): 231 s on 16 vCPUs (AMD EPYC).", "PBE0-D3(BJ) relaxations and vibrations, in our DFT code (13 atoms): 143 s on 8 vCPUs (AMD EPYC).", "single points in four functionals, with PBE0's charges and bond orders, in our DFT code (13 atoms): 111 s on 8 vCPUs (AMD EPYC).", "PBE0-D3(BJ) relaxations and vibrations, in our DFT code (11 atoms): 23 s on 4 vCPUs (AMD EPYC).", "single points in four functionals, with PBE0's charges and bond orders, in our DFT code (11 atoms): 44 s on 4 vCPUs (AMD EPYC).", "PBE0 single points without and with spin–orbit coupling, in our DFT code (24 atoms): 27 s on 8 vCPUs (AMD EPYC).", "CCSD(T) in a triple-zeta basis, and MP2 in a quadruple-zeta one, in our DFT code (24 atoms): 35 s on one H200.", "PBE0 single points without and with spin–orbit coupling, in our DFT code, 2 runs (11 to 13 atoms): 5 to 10 s each on 4 vCPUs (AMD EPYC).", "CCSD(T) in a triple-zeta basis, and MP2 in a quadruple-zeta one, in our DFT code, 2 runs (11 to 13 atoms): 17 to 94 s each on 16 vCPUs (AMD EPYC).", "PBE0-D3(BJ) single points of the two unrelaxed fragments, in our DFT code (13 atoms): 15 s on 8 vCPUs (AMD EPYC)."]}